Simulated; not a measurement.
{"formula": "CaCdSn2Se4", "space_group": "P2/m", "property": "point defect", "of": {"defect": "Ca vacancy"}, "method": {"name": "HSE06 supercell at one k-point, with the atoms held where r²SCAN+rVV10 left them after a search in PBEsol, and corrected for its size", "program": "VASP 6.6.1, with our DFT code for the band gap and the permittivities, and pydefect 0.10.1 for the correction", "known_error": "This sort of defect wasn't checked systematically, but donors' levels deeper than 0.1 eV were 0.3 eV from measured ones on average, and anion vacancies' 0.5 eV; those tests had no host whose gap r²SCAN closes."}, "notes": ["Charges from +2 to −2 were calculated, in a supercell of 48 atoms whose images lie 11.0 Å apart. There, at one mean-value k-point, away from Γ, VASP relaxed 26 defect structures with PBEsol, and then, with r²SCAN+rVV10, the best at each charge that the defect held. A relaxation stops, often at its first step in the second functional, once it is predicted to gain under 4 meV more in the first or 8 meV in the second, and that gain is counted. One that runs out of steps may have up to 50 meV left. The size correction (after Kumagai and Oba) uses a static permittivity of 91 to 124 by axis, from our DFT code's perturbation theory with r²SCAN. That functional gives this crystal next to no gap, so the permittivity is a rough one, from a coarse k-mesh that avoids the points of high symmetry, and with the response to a field in HSE06.", "At a charge of 0 or above, the vacancy's holes can bond the anions around it in many ways. So further starting structures brought those anions together, or moved one towards the empty site. The most promising new structures, if any, were also relaxed in r²SCAN+rVV10, and count where it finds them clearly lower. A still lower one isn't ruled out.", "A shallow level's depth isn't the hybrid's own, since the model takes its mass and permittivity from the study in r²SCAN.", "The values leave out spin–orbit coupling."], "caution": "Some of these results are doubtful; see the notes after them.", "values": {"host_band_gap_eV": 0.27, "stable_charges": [0, -1, -2], "transition_levels": [{"charges": "0/-1", "above_valence_band_eV": 0.0, "below_conduction_band_eV": 0.27, "kind": "shallow acceptor"}, {"charges": "-1/-2", "above_valence_band_eV": 0.0, "below_conduction_band_eV": 0.27, "kind": "shallow acceptor"}]}, "structure": {"cell": {"a": 7.232, "b": 4.174, "c": 7.271, "beta": 109.65}, "sites": [["Ca", "1a", 0, 0, 0], ["Cd", "1e", 0.5, 0.5, 0], ["Sn", "1f", 0, 0.5, 0.5], ["Sn", "1g", 0.5, 0, 0.5], ["Se", "2m", 0.2599, 0, 0.764], ["Se", "2n", 0.2494, 0.5, 0.2411]], "relaxed_in": "r²SCAN+rVV10", "starting_structure": "a calculated one from the Alexandria database"}, "ground_state": {"method": "r²SCAN+rVV10", "program": "our DFT code", "energy_above_hull_meV_per_atom": 81, "magnetic_order": "none"}, "notes_on_the_results": {"notes": ["VASP then ran HSE06 on two of the defect's structures and on the perfect cell, with the atoms held. Those are the states that were stable in r²SCAN or might become so, and the hybrid hasn't tested any other charge. The valence-band top is the perfect cell's highest level, moved by r²SCAN's step from its k-point to the true top, and the gap of 0.3 eV is HSE06's by our DFT code.", "As the Fermi level rises through the gap, the defect's charge goes from 0 to −1, then −2. (0/−1) is shallow: no deeper state of its hole was found, and a hydrogen-like model with a calculated band mass of 0.33 free-electron masses binds it by under 0.01 eV. (−1/−2) is shallow: no deeper state of its hole was found, and a hydrogen-like model with a calculated band mass of 0.33 free-electron masses binds it by under 0.01 eV. No positive state was found to be stable in the gap.", "Counting from the valence-band top, the study from r²SCAN+rVV10's energies, in the same gap, has (0/−1) shallow, under 0.01 eV from the valence-band top by a hydrogen-like model; (−1/−2) shallow, under 0.01 eV from the valence-band top by a hydrogen-like model.", "At a charge of −2, its 6 nearest Se (at first 2.93 Å away) move by under 0.05 Å on average.", "In HSE06 some of the charge is in a band at a charge of −1, so that state is left out.", "These further numbers aren't settled. A state at a charge of −1 isn't counted, since some of the charge is in a band. If it is counted, then by HSE06's own states, at −1 and −2, (−1/−2) lies 0.32 eV inside the valence band. The energy of so spread a hole depends on the cell. At its one k-point, the perfect crystal's highest filled level lies 0.54 eV below the valence-band top, and the hole gains up to 0.11 eV by exchange with itself.", "With so narrow a gap in r²SCAN the bands are far from parabolic, so the band mass is rough, and so is a shallow level's depth.", "In r²SCAN+rVV10 the crystal's bands meet or nearly do, so its step to the valence-band top is rough.", "The remaining notes are on the crystal's structure and ground state.", "The ground state's bands, in r²SCAN+rVV10, touch or overlap only slightly, and that functional can close a real gap."]}, "run_times": {"this_property": ["Our DFT code, r²SCAN single point, 2 runs (8 atoms): 12 s (48 k-points) and 30 s (200 k-points) on 4 vCPUs (Intel Xeon).", "Our DFT code, r²SCAN single point with band energies, 2 runs (8 atoms, 120 k-points): 12 s (bands at 193 k-points) and 49 s (bands at 951 k-points) on 16 vCPUs.", "Our DFT code, r²SCAN single point with band energies, 2 runs (8 atoms): 22 s (120 k-points, bands at 10 k-points) and 24 s (96 k-points, bands at 4 k-points) on 4 vCPUs (Intel Xeon).", "Our DFT code, HSE06 single point with band energies, 2 runs (8 atoms, 80 k-points): 1.9 min (bands at 2 k-points) and 3.8 min (bands at 5 k-points) on 16 vCPUs.", "Our DFT code, r²SCAN DFPT permittivity and Born charges with their ground state (8 atoms, 48 k-points): 2.9 min on 16 vCPUs (Intel Xeon).", "Our DFT code, HSE06 DFPT permittivity and Born charges with their ground state (8 atoms, 48 k-points): 14 min on 32 vCPUs (Intel Xeon).", "Our DFT code, r²SCAN DFPT Γ-point phonons with their ground state (8 atoms, 48 k-points): 8.3 min on 16 vCPUs (Intel Xeon).", "pydefect, finite-size charge corrections, 29 runs: 2 to 4 s each on 4 vCPUs (AMD EPYC), summing to 83 s.", "Its runs, timed or not, include those on the perfect crystal, and the semilocal search for the defect's structures."]}}